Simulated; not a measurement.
{"formula": "CaCu4Al8", "space_group": "I4/mmm", "property": "vacancy", "of": {"defect": "Cu vacancy", "charge": 0}, "method": {"name": "r²SCAN supercell, relaxed in a fixed cell", "program": "dft", "known_error": "In 25 pure metals the vacancy's energy was 0.3 eV from the measured one on average and up to 1.1 eV off; no alloy or metallic compound was checked, and of magnetic compounds only two oxides, whose O vacancies were 0.3 and 0.9 eV too high."}, "notes": ["It is in a supercell of 52 atoms that repeats every 10.1 Å.", "In the compound the chemical potential of Cu is at most its element's, and wherever it is lower, the vacancy costs less by as much."], "values": {"formation_energy_with_its_atom_put_in_its_element_eV": 1.12, "the_same_with_no_atom_moved_eV": 1.19, "element_as": "fcc Cu (space group Fm-3m)", "change_of_net_moment_muB": 0.0}, "structure": {"cell": {"a": 8.775, "c": 5.097}, "sites": [["Ca", "2a", 0, 0, 0], ["Cu", "8f", 0.25, 0.25, 0.25], ["Al", "8i", 0.3482, 0, 0], ["Al", "8j", 0.2794, 0.5, 0]], "relaxed_in": "r²SCAN", "starting_structure": "a calculated one from the Materials Project"}, "ground_state": {"method": "r²SCAN", "program": "dft", "energy_above_hull_meV_per_atom": 0, "magnetic_order": "none"}, "notes_on_the_results": {"notes": ["Relaxing moves the nearest atoms: 2 Cu by 0.02 Å inwards; 8 Al by 0.03 Å inwards on average.", "A learned potential (PET-OMat) gave DFT its first guess, and found no other low minimum by pushing the atoms around this vacancy."]}, "run_times": {"this_property": ["The learned potential PET-OMat, relaxations of a supercell with a vacancy (51 atoms, 1 defect position): 23 s on 16 vCPUs (Intel Xeon).", "r²SCAN relaxation in a fixed cell, 2 runs (3×3×3 k-mesh): 30 s (52 atoms, 3 steps) and 34 s (51 atoms, 4 steps) on 16 vCPUs (Intel Xeon).", "r²SCAN single point, 3 runs (51 atoms): from 45 s (3×3×3 k-mesh, spin-polarised) to 74 s (192 k-points) on 16 vCPUs (Intel Xeon), summing to 2.8 min.", "r²SCAN single point, 3 runs: from 9 s (13 atoms, 108 k-points) to 40 s (51 atoms, 3×3×3 k-mesh) on 4 vCPUs (Intel Xeon), summing to 84 s.", "Together these used 73 vCPU-minutes.", "Its runs, timed or not, include those on the perfect crystal, but not any shared ones behind its element's energy."]}}